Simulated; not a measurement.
{"formula": "Ca4AuBi", "space_group": "P2_1/m", "property": "relaxed structure and formation energy", "method": {"name": "r²SCAN", "program": "dft", "known_error": "On alloys and other crystals with few anions or none in our tests, it missed measured formation enthalpies by 0.05 eV per atom and volumes by 1.5% on average. Its competing phases and elements may have used any of our builds. Put on one zero, their energies agreed within 0.13 meV per atom in nine of ten, but about one magnetic run in fifty ended in another state."}, "notes": ["DFT took every step of the relaxation. No distortion of lower symmetry was looked for, except any that an order of spins or orbitals brings, so the crystal may be unstable against one.", "The hull is built from a list of measured and predicted phases of these elements, in the same method. Most of those were relaxed by a learned potential and then loosely by DFT, which in a few left the potential's cell as it was.", "In our tests the cohesive energies of 22 transition metals missed by 0.4 eV per atom on average, and a compound carries its elements' errors in proportion.", "Without spin–orbit coupling, which lowers free atoms of Tl, Pb, Bi and Po, the cohesive energy is too high.", "The states at the Fermi level are averaged over about 0.1 eV.", "A label such as Ca1 counts that element's sites, in the structure's order.", "The formation energy is relative to fcc Ca, fcc Au and rhombohedral Bi.", "Our list of phases has no other structure of this formula, so none was compared."], "caution": "Some of these results are doubtful; see the notes after them.", "structure": {"cell": {"a": 5.722, "b": 7.286, "c": 8.977, "beta": 98.07}, "sites": [["Ca", "2e", 0.1469, 0.25, 0.0644], ["Ca", "2e", 0.7946, 0.25, 0.6329], ["Ca", "4f", 0.3371, 0.5088, 0.756], ["Au", "2e", 0.6394, 0.25, 0.9562], ["Bi", "2e", 0.2405, 0.25, 0.4309]], "relaxed_in": "r²SCAN", "before_relaxation": {"source": "a calculated one from the Alexandria database", "space_group": "P2_1/m", "cell": {"a": 5.788, "b": 7.245, "c": 9.048, "beta": 98.86}, "sites": [["Ca", "2e", 0.1513, 0.25, 0.0639], ["Ca", "2e", 0.789, 0.25, 0.6347], ["Ca", "4f", 0.3273, 0.5088, 0.7526], ["Au", "2e", 0.6402, 0.25, 0.9556], ["Bi", "2e", 0.2347, 0.25, 0.4292]]}}, "values": {"formation_energy_eV_per_atom": -0.705, "energy_above_hull_meV_per_atom": 89, "cohesive_energy_eV_per_atom": 3.04, "band_gap_eV": 0.0, "states_at_fermi_level_per_eV_per_atom": 0.34, "unenhanced_sommerfeld_coefficient_mJ_per_K2_per_mol_of_atoms": 0.81, "density_g_per_cm3": 5.08, "volume_Å3_per_atom": 30.88, "magnetic_order": "none", "formation_energy_with_spin_orbit_eV_per_atom": -0.701, "band_gap_with_spin_orbit_eV": 0.0, "states_at_fermi_level_with_spin_orbit_per_eV_per_atom": 0.32, "dimensions_of_bonding": 3, "is_polar": false, "nearest_neighbours_Å": {"Ca–Au": 2.93, "Ca–Bi": 3.26}, "neighbours": {"Ca1": "2 Au at 2.93 and 3.11 Å, 1 Bi at 3.26 Å and 6 Ca (2 at 3.62, 2 at 3.64 and 2 at 3.82 Å)", "Ca2": "1 Au at 3.15 Å, 4 Bi (1 at 3.33, 1 at 3.42 and 2 at 3.69 Å) and 6 Ca (2 at 3.53, 2 at 3.67 and 2 at 3.89 Å)", "Ca3": "2 Au at 2.98 and 3.11 Å (84° apart), 3 Bi (1 at 3.45, 1 at 3.59 and 1 at 3.91 Å) and 8 Ca at 3.52 to 3.89 Å", "Au": "7 Ca at 2.93 to 3.15 Å", "Bi": "11 Ca at 3.26 to 3.91 Å"}, "lowest_mixture_of_other_formulas": [{"formula": "Ca5Au2", "space_group": "C2/c", "share_of_atoms": 0.467, "formation_energy_eV_per_atom": -0.573, "structure_is_from": "the Materials Project"}, {"formula": "Ca5Bi3", "space_group": "Pnma", "share_of_atoms": 0.444, "formation_energy_eV_per_atom": -1.042, "structure_is_from": "the Materials Project"}, {"formula": "Ca5Au3", "space_group": "I4/mcm", "share_of_atoms": 0.089, "formation_energy_eV_per_atom": -0.71, "structure_is_from": "the Materials Project"}], "energy_above_that_mixture_meV_per_atom": 89, "lower_form_from_a_second_start": {"space_group": "P2_1/m", "cell": {"a": 6.753, "b": 6.975, "c": 8.354, "beta": 91.69}, "sites": [["Ca", "2e", 0.1016, 0.25, 0.1031], ["Ca", "2e", 0.8598, 0.25, 0.6081], ["Ca", "4f", 0.4157, 0.4996, 0.7765], ["Au", "2e", 0.7103, 0.25, 0.9485], ["Bi", "2e", 0.2972, 0.25, 0.4592]]}}, "notes_on_the_results": {"notes": ["The values with spin–orbit coupling rest on a further run, with no atom moved. All the others leave it out. The coupling's change in the states at the Fermi level is only rough, above all near a band's edge, since its tetrahedra aren't corrected for the bands' curvature.", "Started from a learned potential's guess instead, DFT relaxes the crystal into another form, with space group P2_1/m and 32.78 Å³ per atom, which is 15 meV per atom lower, and which the energy above the hull doesn't count.", "Neighbours in that form: Ca1 has 3 Au (1 at 2.91 and 2 at 3.74 Å), 1 Bi at 3.22 Å and 4 Ca (2 at 3.81 and 2 at 3.91 Å). Ca2 has 1 Au at 3.05 Å, 4 Bi (1 at 3.24, 2 at 3.68 and 1 at 3.96 Å) and 2 Ca at 3.78 Å. Ca3 has 2 Au at 2.98 and 3.03 Å, 2 Bi at 3.25 and 3.30 Å and 6 Ca at 3.48 to 3.91 Å. Au has 8 Ca (6 at 2.91 to 3.05 and 2 at 3.74 Å). Bi has 9 Ca at 3.22 to 3.96 Å.", "The other values and the later notes are of the crystal, and not of that form.", "No moments survive from a start with parallel spins."]}, "run_times": {"relaxation_and_ground_state": ["The learned potential PET-MAD, first guess at the structure, which DFT may not use (12 atoms): 18 s on 4 vCPUs (AMD EPYC).", "r²SCAN single point, 4 runs (12 atoms): from 15 s (90 k-points, light settings) to 49 s (24 k-points, spin-polarised) on 4 vCPUs (AMD EPYC), summing to 1.9 min.", "r²SCAN single point, 4 runs (12 atoms): from 12 s (90 k-points, spin-polarised, light settings) to 15 s (270 k-points) on 16 vCPUs (AMD EPYC), summing to 57 s.", "r²SCAN relaxation, 4 runs (12 atoms): from 10 s (40 k-points, 4 steps) to 23 s (96 k-points, 8 steps) on 16 vCPUs (AMD EPYC), summing to 57 s.", "r²SCAN single point with band energies (12 atoms, 126 k-points, bands at 208 k-points): 13 s on 16 vCPUs (AMD EPYC).", "r²SCAN single point with density of states (12 atoms, 60 k-points, 480-point k-mesh for the density of states): 14 s on 16 vCPUs (AMD EPYC).", "r²SCAN+SOC single point with density of states (12 atoms, 60 k-points, 480-point k-mesh for the density of states): 55 s on 16 vCPUs (AMD EPYC).", "Together these used 61 vCPU-minutes."]}}